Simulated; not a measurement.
{"formula": "Ta3S2", "space_group": "I4/mmm", "property": "Bader charges", "method": {"name": "r²SCAN+rVV10, with Bader's analysis of the density", "program": "our DFT code", "known_error": "In our tests on over 100 crystals, our DFT code's and VASP's mean charges of an element differed by 0.01 e in the median, and by about 0.3 e at most, in perchlorates, where our DFT code's match a calculation with all the electrons."}, "notes": ["Sites are numbered by element in the order of the structure's list, and are given only where an element's atoms differ by 0.05 e or more.", "A Bader charge is not an oxidation state: in a salt it's usually smaller, and in an alloy it also counts how the atoms share the space.", "Our own script averages the atoms' charges, and gives any maximum of the density on a bond between two like atoms of a non-metal or metalloid to those atoms.", "Electrons between the atoms, as in an electride, count as an atom's unless the density has a maximum there.", "The values leave out spin–orbit coupling."], "values": {"mean_charges_e": {"Ta": 0.76, "S": -1.14}, "charges_of_unlike_sites_e": {"Ta1": 0.43, "Ta2": 0.93}, "mean_basin_volumes_Å3": {"Ta": 15.2, "S": 20.4}}, "structure": {"cell": {"a": 3.309, "c": 15.81}, "sites": [["Ta", "2a", 0, 0, 0], ["Ta", "4e", 0, 0, 0.3977], ["S", "4e", 0, 0, 0.1677]], "relaxed_in": "r²SCAN+rVV10", "starting_structure": "a guess, made by putting other elements into a known structure and scaling its cell"}, "ground_state": {"method": "r²SCAN+rVV10", "program": "our DFT code", "energy_above_hull_meV_per_atom": 140, "magnetic_order": "none"}, "notes_on_the_results": {"notes": ["The remaining notes are on the crystal's structure and ground state.", "The crystal lies 140 meV per atom above another structure of this formula, a measured one (COD 4344349) in space group Aem2.", "Spin–orbit coupling takes the ground state's density of states at the Fermi level from 0.36 to 0.43 per eV per atom."]}, "run_times": {"this_property": ["Our DFT code, r²SCAN+rVV10 single point with Bader charges (5 atoms, 1,125 k-points): 20 s on 4 vCPUs (AMD EPYC)."]}}